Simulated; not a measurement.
{"formula": "SrP7", "space_group": "P2_1/c", "property": "relaxed structure and formation energy", "method": {"name": "r²SCAN", "program": "dft", "known_error": "On compounds other than oxides and halides in our tests, it missed measured formation enthalpies by 0.06 eV per atom and volumes by 1.6% on average. Its competing phases and elements may have used any of our builds. Put on one zero, their energies agreed within 0.13 meV per atom in nine of ten, but about one magnetic run in fifty ended in another state."}, "notes": ["A learned potential took the relaxation's first steps, and DFT finished it. No distortion of lower symmetry was looked for, except any that an order of spins or orbitals brings, so the crystal may be unstable against one.", "The hull is built from a list of measured and predicted phases of these elements, in the same method. Most of those were relaxed by a learned potential and then loosely by DFT, which in a few left the potential's cell as it was.", "A label such as P1 counts that element's sites, in the structure's order.", "The formation energy is relative to fcc Sr (ferromagnetic in r²SCAN, unlike the real metal; the moments lower that metal by about 8 meV per Sr atom) and black P (measured enthalpies usually start from red P or else from white P, which lies higher).", "Our list of phases has no other structure of this formula, so none was compared.", "The gap in r²SCAN is typically 20 to 30% too narrow, by our tests."], "structure": {"cell": {"a": 10.847, "b": 5.758, "c": 13.675, "beta": 124.22}, "sites": [["Sr", "4e", 0.2475, 0.1066, 0.2868], ["P", "4e", 0.0003, 0.537, 0.9199], ["P", "4e", 0.0432, 0.2033, 0.8699], ["P", "4e", 0.2125, 0.0526, 0.0433], ["P", "4e", 0.2157, 0.7053, 0.975], ["P", "4e", 0.3708, 0.5936, 0.277], ["P", "4e", 0.4119, 0.5638, 0.1378], ["P", "4e", 0.4167, 0.2163, 0.0708]], "relaxed_in": "r²SCAN", "before_relaxation": {"source": "a guess, made by putting other elements into another crystal's structure, and relaxing or resizing it with learned potentials", "space_group": "P2_1/c", "cell": {"a": 10.865, "b": 5.794, "c": 13.655, "beta": 124.18}, "sites": [["Sr", "4e", 0.249, 0.1035, 0.2864], ["P", "4e", 0.0029, 0.5331, 0.9207], ["P", "4e", 0.0459, 0.2025, 0.8707], ["P", "4e", 0.2128, 0.0496, 0.0436], ["P", "4e", 0.2172, 0.7019, 0.9761], ["P", "4e", 0.3724, 0.5895, 0.2807], ["P", "4e", 0.4114, 0.5621, 0.1398], ["P", "4e", 0.416, 0.2172, 0.0713]]}}, "values": {"formation_energy_eV_per_atom": -0.425, "energy_above_hull_meV_per_atom": 0, "cohesive_energy_eV_per_atom": 3.61, "band_gap_eV": 1.26, "gap_is_direct": false, "least_direct_gap_eV": 1.51, "density_g_per_cm3": 2.86, "volume_Å3_per_atom": 22.07, "magnetic_order": "none", "dimensions_of_bonding": 3, "is_polar": false, "nearest_neighbours_Å": {"P–P": 2.18, "Sr–P": 3.14}, "neighbours": {"Sr": "9 P at 3.14 to 3.39 Å [1 more P at 3.76 Å]", "P1, P3, P4, P6 and P7": "3 P at 2.18 to 2.24 Å and 1 Sr at 3.15 to 3.39 Å", "P2 and P5": "2 P at 2.18 to 2.20 Å (102 to 103° apart) and 2 Sr at 3.14 to 3.28 Å"}, "lowest_mixture_of_other_formulas": [{"formula": "SrP8", "space_group": "P-1", "share_of_atoms": 0.787, "formation_energy_eV_per_atom": -0.362, "structure_is_by_analogy": true}, {"formula": "Sr3P14", "space_group": "P2_1/c", "share_of_atoms": 0.212, "formation_energy_eV_per_atom": -0.57, "structure_is_from": "the Materials Project"}], "energy_above_that_mixture_meV_per_atom": -19}, "notes_on_the_results": {"notes": ["Through its 9 P, Sr shares corners with 4 Sr.", "The relaxed crystal is itself among the listed phases, one built by analogy with a form of EuP₇.", "No moments survive from a start with parallel spins.", "The band gap is indirect, from a point near k = (0, 0, 0.33) to a point near k = (0.5, 0.34, −0.05). The least direct gap lies at a point near k = (0.47, 0.32, 0.04). Here k is in the reciprocal axes of the conventional cell."]}, "run_times": {"relaxation_and_ground_state": ["The learned potential PET-MAD, first guess at the structure, which DFT may not use (32 atoms): 10 s on 4 vCPUs (Intel Xeon).", "r²SCAN single point, 2 runs (32 atoms): 12 s (18 k-points, spin-polarised) and 16 s (60 k-points) on 16 vCPUs (AMD EPYC).", "r²SCAN relaxation (32 atoms, 18 k-points, 7 steps): 14 s on 16 vCPUs (AMD EPYC).", "r²SCAN single point with band energies, 3 runs (32 atoms, 18 k-points): from 19 s (bands at 48 k-points) to 27 s (bands at 41 k-points) on 16 vCPUs (AMD EPYC), summing to 69 s.", "Together these used 30 vCPU-minutes."]}}